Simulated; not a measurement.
{"material": "Mo(110) on GaPO₄(01−12) (berlinite structure)", "family": "metal films on oxides and halides", "design": {"metal": "Mo(110)", "substrate": "GaPO4(01-12)"}, "interface": "Mo(110) on GaPO₄(01−12) (berlinite structure)", "metal_structure": "bcc", "model": "A clean film on a clean face, at 0 K. It is strained to a common cell with at least six of its atoms to a layer, and never to a smaller one or a multiple of that, even where the two lattices match, so it usually meets the face at many different sites. The work of adhesion is the work to part them, or twice the metal's surface energy if that is less. The contact angle follows from it by the Young–Dupré equation.", "method": "r²SCAN+rVV10 with PAW at 450 eV, in the DFT code. The learned potential PET-MAD searched for the face's reconstruction and the film's placing, and DFT relaxed the lowest that it found, with the ceramic's lower half held and the film's outer layers rigid. There is no dipole correction. Each material's crystal and surface energy, and an insulator's band edges, were calculated once beforehand, and aren't among this design's timed runs.", "check_against_measurements": {"summary": "The work of adhesion was compared with published wetting, mostly read at second hand (Harding 1970, Ogino 1973, Li 1992, Gladkikh 2015, and others). Nearly all is of liquid drops, whose works were divided by 0.78, the median ratio of the liquids' measured tensions to the calculated surface energies. On 46 pairs, changes were 0.73 J/m² off, against 0.84 for predicting none, but changes of substrate alone were no better than predicting none, and Fe, Co and Ni on silica came out about 1 J/m² too low. So the least change is supported only for a change of metal. A single contact angle, fitted to all pairs, does better, at 0.60. Pairs that reacted in the laboratory were left out, though some are allowed here, such as Ti on MgO. The angle was not scored, and the height and the barrier are unchecked. Three pairs that were found later, on Y₂O₃ and BaTiO₃, were missed by 0.4 to 0.6 J/m², and leave those figures nearly as they are. Only 16 of the listed crystals were compared, so the rest are unchecked, as are films of Sb, Bi and compounds.", "properties": {"work of adhesion": {"bar": "missed, with an error in a change of 0.73 J/m² where at most 0.45 was allowed, and 73% of signs right where 80% were needed", "least_change_taken_as_resolved": "0.8 J/m²"}}, "failed": {"a work of adhesion's change between two substrates": "an error in a change of 0.68 J/m², against a bar of 0.45 and 0.60 for predicting no change"}}, "known_limit": "The work to part is the strained film's, while the metal's surface energy is the unstrained one. The contact angle, the cap on the work of adhesion and any interface energy therefore mix the two, and may be biased where the strain changes the film's area by over 5%, as it does in this cell. The size of that bias wasn't calculated.", "work_of_adhesion_J_per_m2": 1.89, "work_to_part_J_per_m2": 1.89, "work_to_part_before_sides_relax_J_per_m2": 3.62, "work_to_part_by_PET_MAD_J_per_m2": 1.46, "given_back_as_sides_relax_J_per_m2": {"film": 0.14, "ceramic": 1.59}, "contact_angle_degrees": 116, "metal_surface_energy_J_per_m2": 3.37, "ceramic_surface_energy_mean_of_both_faces_J_per_m2": 1.03, "first_layer_above_highest_ceramic_atom_angstrom": 1.31, "first_layer_to_nearest_ceramic_atom": {"Mo–O": {"least_angstrom": 2.08, "mean_angstrom": 2.46, "film_atoms": 18, "film_atoms_near_the_least": 11, "near_means_within_angstrom": 0.35}, "Mo–Ga": {"least_angstrom": 2.62, "mean_angstrom": 3.31, "film_atoms": 18, "film_atoms_near_the_least": 6, "near_means_within_angstrom": 0.35}, "Mo–P": {"least_angstrom": 3.19, "mean_angstrom": 3.58, "film_atoms": 18, "film_atoms_near_the_least": 10, "near_means_within_angstrom": 0.35}}, "in_the_top_angstrom_of_a_cell_of_the_bare_face": "5 O", "area_angstrom2": 134.3, "film_principal_strains": [0.039, 0.0275], "angle_as_laid_between_film_shortest_in_plane_bond_and_face_shortest_repeat_degrees": 16.0, "k_mesh": [3, 2, 1], "electron_barrier_with_HSE06_edges_eV": 2.52, "ceramic_HSE06_gap_on_its_mesh_eV": 6.73, "barrier_range_over_the_middle_atoms_eV": 1.23, "barrier_definition": "The bulk's HSE06 conduction edge, lined up on the electrostatic potential at the slab's middle atoms, less the slab's r²SCAN+rVV10 Fermi level. The range is the span of those atoms' line-ups. That span is between single sites of a thin, relaxed slab, and isn't the mean's error. In 173 test designs the innermost atoms alone moved the mean by at most about 0.25 eV.", "bulk_HSE06_and_r2SCAN_edges_seconds_on_16_CPUs": 39, "crystals": ["GaPO₄ is indexed in P3121, with a = 4.845 Å, c = 11.027 Å, as DFT relaxed it. It started from the Crystallography Open Database's entry 1518035, which PET-MAD relaxed first."], "structure_relaxed_by_PET_MAD": {"cell_angstrom": [[9.69, 0.0, 0.0], [0.0, 13.857, 0.0], [0.0, 0.0, 28.171]], "elements": ["O", "O", "O", "O", "O", "O", "O", "O", "Ga", "Ga", "P", "P", "O", "O", "O", "O", "Ga", "Ga", "P", "P", "O", "O", "O", "O", "P", "P", "Ga", "Ga", "O", "O", "O", "O", "O", "O", "O", "O", "O", "O", "O", "O", "O", "O", "O", "O", "Ga", "Ga", "P", "P", "O", "O", "O", "O", "Ga", "Ga", "P", "P", "O", "O", "O", "O", "P", "P", "Ga", "Ga", "O", "O", "O", "O", "O", "O", "O", "O", "O", "O", "O", "O", "O", "O", "O", "O", "Ga", "Ga", "P", "P", "O", "O", "O", "O", "Ga", "Ga", "P", "P", "O", "O", "O", "O", "P", "P", "Ga", "Ga", "O", "O", "O", "O", "O", "O", "O", "O", "Mo", "Mo", "Mo", "Mo", "Mo", "Mo", "Mo", "Mo", "Mo", "Mo", "Mo", "Mo", "Mo", "Mo", "Mo", "Mo", "Mo", "Mo", "Mo", "Mo", "Mo", "Mo", "Mo", "Mo", "Mo", "Mo", "Mo", "Mo", "Mo", "Mo", "Mo", "Mo", "Mo", "Mo", "Mo", "Mo", "Mo", "Mo", "Mo", "Mo", "Mo", "Mo", "Mo", "Mo", "Mo", "Mo", "Mo", "Mo", "Mo", "Mo", "Mo", "Mo", "Mo", "Mo", "Mo", "Mo", "Mo", "Mo", "Mo", "Mo", "Mo", "Mo", "Mo", "Mo", "Mo", "Mo", "Mo", "Mo", "Mo", "Mo", "Mo", "Mo"], "positions_angstrom": [[3.423, 12.635, 5.5], [8.268, 12.635, 5.5], [2.491, 5.379, 5.709], [7.336, 5.379, 5.709], [3.351, 7.735, 6.13], [8.196, 7.735, 6.13], [0.711, 1.066, 6.092], [5.556, 1.066, 6.092], [3.597, 4.092, 6.609], [8.442, 4.092, 6.609], [2.58, 11.627, 6.325], [7.425, 11.627, 6.325], [2.189, 10.275, 5.687], [7.034, 10.275, 5.687], [2.703, 2.506, 6.592], [7.548, 2.506, 6.592], [4.74, 13.369, 6.599], [9.585, 13.369, 6.599], [2.809, 6.449, 6.788], [7.654, 6.449, 6.788], [3.576, 11.097, 7.419], [8.421, 11.097, 7.419], [0.46, 3.511, 6.568], [5.305, 3.511, 6.568], [1.225, 2.236, 6.932], [6.07, 2.236, 6.932], [3.256, 9.304, 7.031], [8.101, 9.304, 7.031], [1.346, 12.3, 6.93], [6.191, 12.3, 6.93], [3.885, 5.675, 7.597], [8.73, 5.675, 7.597], [1.622, 6.862, 7.692], [6.467, 6.862, 7.692], [3.688, 13.845, 8.04], [8.532, 13.845, 8.04], [1.105, 1.915, 8.437], [5.95, 1.915, 8.437], [3.729, 8.66, 8.71], [8.574, 8.66, 8.71], [0.649, 10.251, 9.437], [5.494, 10.251, 9.437], [3.189, 3.619, 9.442], [8.034, 3.619, 9.442], [1.326, 6.473, 9.5], [6.171, 6.473, 9.5], [3.752, 13.405, 9.506], [8.597, 13.405, 9.506], [3.016, 12.082, 9.761], [7.861, 12.082, 9.761], [0.376, 4.962, 9.894], [5.221, 4.962, 9.894], [2.193, 2.157, 9.899], [7.038, 2.157, 9.899], [4.608, 9.086, 9.899], [9.453, 9.086, 9.899], [0.376, 13.209, 9.904], [5.221, 13.209, 9.904], [2.971, 6.054, 10.211], [7.8, 6.029, 10.257], [3.759, 4.742, 10.343], [8.619, 4.727, 10.376], [1.331, 11.713, 10.292], [6.168, 11.712, 10.304], [3.156, 0.677, 10.352], [7.984, 0.665, 10.367], [0.622, 7.914, 10.39], [5.474, 7.918, 10.387], [3.737, 9.583, 11.066], [8.536, 9.527, 11.05], [1.105, 2.452, 11.345], [6.215, 2.591, 11.504], [3.61, 4.196, 11.775], [8.571, 4.229, 11.833], [1.378, 11.225, 12.11], [6.151, 11.194, 12.132], [3.393, 12.63, 12.67], [8.038, 12.664, 12.839], [0.718, 5.95, 12.718], [5.34, 5.968, 12.604], [3.712, 9.012, 12.764], [8.506, 8.787, 12.679], [1.273, 1.93, 12.769], [6.03, 1.988, 12.881], [0.34, 0.736, 12.984], [5.394, 0.602, 12.778], [2.674, 7.519, 12.649], [7.473, 7.3, 12.856], [4.12, 4.611, 13.501], [-0.426, 4.582, 13.545], [2.34, 11.686, 13.203], [7.142, 11.505, 13.249], [2.725, 1.564, 13.023], [7.356, 1.824, 13.699], [0.451, 8.415, 13.396], [5.308, 8.419, 13.459], [1.358, 7.166, 13.32], [6.049, 7.052, 13.345], [3.856, 0.264, 13.761], [8.527, 0.253, 13.957], [0.903, 3.078, 13.781], [5.153, 2.926, 13.778], [3.061, 10.398, 13.824], [7.923, 10.216, 13.667], [1.619, 12.351, 14.395], [6.457, 11.845, 14.629], [1.732, 6.867, 14.826], [6.137, 6.588, 14.854], [17.249, 7.07, 16.298], [14.444, 7.85, 16.167], [11.899, 8.47, 16.225], [9.0, 9.378, 16.24], [15.924, 10.153, 16.16], [13.336, 10.673, 16.156], [10.511, 11.651, 16.21], [7.986, 12.47, 16.191], [14.901, 13.274, 16.103], [12.321, 13.821, 16.126], [9.601, 14.695, 16.306], [16.609, 15.496, 16.077], [13.948, 16.276, 16.018], [11.234, 17.031, 15.987], [8.504, 17.885, 16.135], [15.374, 18.594, 16.086], [12.782, 5.268, 15.949], [9.978, 6.167, 16.202], [7.93, 5.451, 18.27], [14.923, 6.209, 18.205], [12.279, 7.011, 18.239], [9.611, 7.804, 18.276], [16.57, 8.542, 18.281], [13.899, 9.312, 18.297], [11.198, 10.091, 18.255], [8.465, 10.834, 18.27], [15.477, 11.616, 18.224], [12.81, 12.365, 18.216], [10.12, 13.153, 18.284], [17.103, 13.935, 18.239], [14.434, 14.719, 18.189], [11.797, 15.491, 18.186], [9.059, 16.242, 18.251], [16.028, 16.991, 18.201], [13.338, 17.756, 18.199], [10.651, 18.544, 18.23], [17.113, 7.001, 20.448], [14.421, 7.771, 20.448], [11.73, 8.541, 20.448], [9.038, 9.31, 20.448], [16.036, 10.08, 20.448], [13.345, 10.85, 20.448], [10.653, 11.62, 20.448], [7.961, 12.39, 20.448], [14.96, 13.16, 20.448], [12.268, 13.929, 20.448], [9.576, 14.699, 20.448], [16.574, 15.469, 20.448], [13.883, 16.239, 20.448], [11.191, 17.009, 20.448], [8.5, 17.779, 20.448], [15.498, 18.548, 20.448], [12.806, 5.461, 20.448], [10.115, 6.231, 20.448], [7.961, 5.461, 22.671], [14.96, 6.231, 22.671], [12.268, 7.001, 22.671], [9.576, 7.771, 22.671], [16.574, 8.541, 22.671], [13.883, 9.31, 22.671], [11.191, 10.08, 22.671], [8.5, 10.85, 22.671], [15.498, 11.62, 22.671], [12.806, 12.39, 22.671], [10.115, 13.16, 22.671], [17.113, 13.929, 22.671], [14.421, 14.699, 22.671], [11.73, 15.469, 22.671], [9.038, 16.239, 22.671], [16.036, 17.009, 22.671], [13.344, 17.778, 22.671], [10.653, 18.548, 22.671]]}, "structure_relaxed_by_DFT": {"cell_angstrom": [[9.69, 0.0, 0.0], [0.0, 13.857, 0.0], [0.0, 0.0, 28.171]], "elements": ["O", "O", "O", "O", "O", "O", "O", "O", "Ga", "Ga", "P", "P", "O", "O", "O", "O", "Ga", "Ga", "P", "P", "O", "O", "O", "O", "P", "P", "Ga", "Ga", "O", "O", "O", "O", "O", "O", "O", "O", "O", "O", "O", "O", "O", "O", "O", "O", "Ga", "Ga", "P", "P", "O", "O", "O", "O", "Ga", "Ga", "P", "P", "O", "O", "O", "O", "P", "P", "Ga", "Ga", "O", "O", "O", "O", "O", "O", "O", "O", "O", "O", "O", "O", "O", "O", "O", "O", "Ga", "Ga", "P", "P", "O", "O", "O", "O", "Ga", "Ga", "P", "P", "O", "O", "O", "O", "P", "P", "Ga", "Ga", "O", "O", "O", "O", "O", "O", "O", "O", "Mo", "Mo", "Mo", "Mo", "Mo", "Mo", "Mo", "Mo", "Mo", "Mo", "Mo", "Mo", "Mo", "Mo", "Mo", "Mo", "Mo", "Mo", "Mo", "Mo", "Mo", "Mo", "Mo", "Mo", "Mo", "Mo", "Mo", "Mo", "Mo", "Mo", "Mo", "Mo", "Mo", "Mo", "Mo", "Mo", "Mo", "Mo", "Mo", "Mo", "Mo", "Mo", "Mo", "Mo", "Mo", "Mo", "Mo", "Mo", "Mo", "Mo", "Mo", "Mo", "Mo", "Mo", "Mo", "Mo", "Mo", "Mo", "Mo", "Mo", "Mo", "Mo", "Mo", "Mo", "Mo", "Mo", "Mo", "Mo", "Mo", "Mo", "Mo", "Mo"], "positions_angstrom": [[3.423, 12.635, 5.5], [8.268, 12.635, 5.5], [2.491, 5.379, 5.709], [7.336, 5.379, 5.709], [3.351, 7.735, 6.13], [8.196, 7.735, 6.13], [0.711, 1.066, 6.092], [5.556, 1.066, 6.092], [3.597, 4.092, 6.609], [8.442, 4.092, 6.609], [2.58, 11.627, 6.325], [7.425, 11.627, 6.325], [2.189, 10.275, 5.687], [7.034, 10.275, 5.687], [2.703, 2.506, 6.592], [7.548, 2.506, 6.592], [4.74, 13.369, 6.599], [9.585, 13.369, 6.599], [2.809, 6.449, 6.788], [7.654, 6.449, 6.788], [3.576, 11.097, 7.419], [8.421, 11.097, 7.419], [0.46, 3.511, 6.568], [5.305, 3.511, 6.568], [1.225, 2.236, 6.932], [6.07, 2.236, 6.932], [3.256, 9.304, 7.031], [8.101, 9.304, 7.031], [1.346, 12.3, 6.93], [6.191, 12.3, 6.93], [3.885, 5.675, 7.597], [8.73, 5.675, 7.597], [1.622, 6.862, 7.692], [6.467, 6.862, 7.692], [3.688, 13.845, 8.04], [8.532, 13.845, 8.04], [1.105, 1.915, 8.437], [5.95, 1.915, 8.437], [3.729, 8.66, 8.71], [8.574, 8.66, 8.71], [0.649, 10.251, 9.437], [5.494, 10.251, 9.437], [3.189, 3.619, 9.442], [8.034, 3.619, 9.442], [1.326, 6.473, 9.5], [6.171, 6.473, 9.5], [3.752, 13.405, 9.506], [8.597, 13.405, 9.506], [3.016, 12.082, 9.761], [7.861, 12.082, 9.761], [0.376, 4.962, 9.894], [5.221, 4.962, 9.894], [2.193, 2.157, 9.899], [7.038, 2.157, 9.899], [4.608, 9.086, 9.899], [9.453, 9.086, 9.899], [0.376, 13.209, 9.904], [5.221, 13.209, 9.904], [2.976, 6.059, 10.188], [7.806, 6.034, 10.234], [3.758, 4.742, 10.349], [8.618, 4.727, 10.382], [1.33, 11.71, 10.307], [6.167, 11.71, 10.33], [3.156, 0.683, 10.334], [7.988, 0.672, 10.351], [0.638, 7.917, 10.369], [5.489, 7.921, 10.365], [3.724, 9.563, 11.057], [8.529, 9.502, 11.046], [1.126, 2.531, 11.314], [6.206, 2.561, 11.493], [3.605, 4.205, 11.771], [8.554, 4.228, 11.828], [1.351, 11.178, 12.087], [6.172, 11.199, 12.134], [3.344, 12.631, 12.598], [8.083, 12.674, 12.8], [0.755, 5.908, 12.692], [5.405, 5.918, 12.591], [3.722, 8.998, 12.774], [8.529, 8.772, 12.694], [1.291, 1.949, 12.721], [6.006, 1.96, 12.878], [0.336, 0.764, 12.846], [5.36, 0.579, 12.755], [2.731, 7.47, 12.648], [7.531, 7.263, 12.854], [4.091, 4.632, 13.519], [-0.44, 4.567, 13.564], [2.323, 11.675, 13.163], [7.194, 11.523, 13.227], [2.733, 1.55, 12.959], [7.323, 1.776, 13.693], [0.512, 8.398, 13.306], [5.377, 8.43, 13.296], [1.389, 7.131, 13.276], [6.079, 7.05, 13.291], [3.828, 0.24, 13.753], [8.612, 0.268, 13.931], [0.93, 3.078, 13.75], [5.128, 2.913, 13.755], [3.071, 10.41, 13.786], [7.977, 10.234, 13.636], [1.572, 12.328, 14.34], [6.498, 11.873, 14.596], [1.718, 6.851, 14.801], [6.109, 6.653, 14.825], [17.237, 7.121, 16.248], [14.407, 7.831, 16.198], [11.837, 8.516, 16.197], [8.971, 9.45, 16.197], [15.939, 10.204, 16.178], [13.308, 10.725, 16.154], [10.529, 11.642, 16.19], [7.963, 12.533, 16.158], [14.88, 13.224, 16.092], [12.286, 13.797, 16.085], [9.59, 14.707, 16.295], [16.586, 15.577, 16.096], [13.918, 16.313, 16.059], [11.212, 17.041, 15.958], [8.474, 17.924, 16.153], [15.433, 18.662, 16.109], [12.768, 5.306, 15.944], [9.952, 6.216, 16.166], [7.903, 5.505, 18.258], [14.907, 6.246, 18.2], [12.238, 7.042, 18.226], [9.584, 7.842, 18.261], [16.549, 8.583, 18.252], [13.861, 9.346, 18.272], [11.178, 10.117, 18.249], [8.461, 10.886, 18.253], [15.464, 11.659, 18.215], [12.784, 12.429, 18.207], [10.114, 13.195, 18.258], [17.069, 13.983, 18.213], [14.394, 14.749, 18.181], [11.751, 15.543, 18.19], [9.045, 16.304, 18.248], [16.021, 17.031, 18.211], [13.327, 17.785, 18.185], [10.662, 18.592, 18.191], [17.096, 7.044, 20.403], [14.405, 7.814, 20.403], [11.713, 8.584, 20.403], [9.022, 9.354, 20.403], [16.02, 10.123, 20.403], [13.328, 10.893, 20.403], [10.636, 11.663, 20.403], [7.945, 12.433, 20.403], [14.943, 13.203, 20.403], [12.251, 13.972, 20.403], [9.56, 14.742, 20.403], [16.558, 15.512, 20.403], [13.866, 16.282, 20.403], [11.175, 17.052, 20.403], [8.483, 17.822, 20.403], [15.481, 18.591, 20.403], [12.79, 5.504, 20.403], [10.098, 6.274, 20.403], [7.945, 5.504, 22.626], [14.943, 6.274, 22.626], [12.251, 7.044, 22.626], [9.56, 7.814, 22.626], [16.558, 8.584, 22.626], [13.866, 9.354, 22.626], [11.175, 10.123, 22.626], [8.483, 10.893, 22.626], [15.481, 11.663, 22.626], [12.79, 12.433, 22.626], [10.098, 13.203, 22.626], [17.096, 13.972, 22.626], [14.405, 14.742, 22.626], [11.713, 15.512, 22.626], [9.021, 16.282, 22.626], [16.02, 17.052, 22.626], [13.328, 17.822, 22.626], [10.636, 18.591, 22.626]]}, "notes_on_the_results": {"warnings": ["The ceramic's top, from which the height is taken, is at its highest O, and 0.46 Å above the bare face's. Of the atoms in its outer 1 Å, 7 of 11 O have risen by 0.10 to 0.59 Å, 4 of 4 Ga have risen by 0.54 to 0.79 Å and 3 of 11 O have sunk by 0.10 to 0.80 Å. The rest have kept their heights within 0.1 Å."]}, "run_times": ["search of a film's placings with PET-MAD (180 atoms): 571 s on 16 vCPUs (AMD EPYC).", "r²SCAN+rVV10 relaxation of a slab, 6 runs (72 to 180 atoms): 133 to 1,531 s each on 16 vCPUs (AMD EPYC, Intel Xeon).", "r²SCAN+rVV10 levels of a slab (180 atoms): 127 s on 16 vCPUs (AMD EPYC)."]}